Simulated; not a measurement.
{"formula": "Cr4MnGa", "space_group": "C2/m", "property": "altermagnetism and spin splitting", "method": {"name": "r²SCAN", "program": "dft", "known_error": "Its classing of a given order agreed with a second analysis for all 137 antiferromagnets in our tests, so it is as sure as the calculated order and structure."}, "notes": ["The remaining notes are on the crystal's structure and ground state.", "r²SCAN puts the magnetic metals Cr, Fe and Co too low in energy beside many of their compounds, so one that has been made can seem unstable, most of all where that element is among its competing phases.", "r²SCAN can give a metal moments that are too large, or that the real one lacks, and can choose the wrong order.", "r²SCAN's large moments on Cr made several metals' volumes over 5% too large in our tests."], "structure": {"cell": {"a": 8.983, "b": 4.233, "c": 5.192, "beta": 124.51}, "sites": [["Cr", "4i", 0.3274, 0, 0.1545], ["Cr", "4i", 0.3391, 0, 0.6643], ["Mn", "2a", 0, 0, 0], ["Ga", "2c", 0, 0, 0.5]], "relaxed_in": "r²SCAN", "starting_structure": "a calculated one from the Alexandria database"}, "values": {"is_altermagnet": false, "largest_spin_moment_within_a_sphere_μB": 3.41}, "ground_state": {"method": "r²SCAN", "program": "dft", "energy_above_hull_meV_per_atom": 51, "magnetic_order": "antiferromagnetic"}, "notes_on_the_results": {"notes": ["In the calculated order, spins are opposed in all of the Cr1–Cr1 pairs at 2.54 Å and in all of the Cr1–Mn pairs at 2.57 Å. An element's sites are numbered as they come in the structure. The real crystal's pattern can be another.", "It isn't an altermagnet, since a translation takes one spin's atoms to the other's, which makes the two spins' bands the same at every k-point. None of the orders that were searched is one."]}}